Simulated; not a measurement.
{"formula": "LiNiAsO4", "space_group": "Pnma", "property": "band gap and magnetic moments under pressure", "method": {"name": "r²SCAN+U (U = 2.4 eV on Ni), from cells of slightly less and more volume with the shape and atoms relaxed, at 0 K", "program": "dft", "known_error": "In our tests of r²SCAN on nine mostly stiff crystals without moments, the gap's dE/d ln V was on average 1.0 eV from the measured one and its dE/dP 7 meV per GPa, though a soft crystal's error per GPa can be many times that, and those tests say nothing of a magnet's slopes."}, "notes": ["The remaining notes are on the crystal's structure and ground state.", "In our tests on oxides of divalent Mn or Ni, the gap in r²SCAN with a U was mostly too narrow, by up to 1.8 eV.", "r²SCAN+U can choose the wrong magnetic order, or give one to a crystal that really has none."], "caution": "Some of these results are doubtful; see the notes after them.", "structure": {"cell": {"a": 10.294, "b": 5.909, "c": 4.861}, "sites": [["Li", "4a", 0, 0, 0], ["Ni", "4c", 0.2283, 0.25, 0.4926], ["As", "4c", 0.4065, 0.25, 0.9336], ["O", "4c", 0.0574, 0.25, 0.7058], ["O", "4c", 0.4043, 0.25, 0.2781], ["O", "8d", 0.1691, 0.5284, 0.273]], "relaxed_in": "r²SCAN+U (U = 2.4 eV on Ni)", "starting_structure": "a calculated one from the Materials Project"}, "values": {"gap_slope_with_pressure_meV_per_GPa": 1.2, "gap_slope_with_log_volume_eV": -0.13, "least_direct_gap_slope_with_log_volume_eV": 0.08, "log_moment_slope_with_log_volume": 0.03, "hydrostatic_bulk_modulus_GPa": 101}, "ground_state": {"method": "r²SCAN+U", "program": "dft", "energy_above_hull_meV_per_atom": 5, "band_gap_eV": 3.86, "magnetic_order": "antiferromagnetic"}, "notes_on_the_results": {"notes": ["With 2% less and more volume (steps of 0.02 in ln V), and the shape and atoms relaxed, in the same magnetic order, the pressure changes by +2.11 and −1.93 GPa, which is a bulk modulus of 101 GPa. Each 1% of volume changes a by 0.34%, b by 0.37% and c by 0.29%.", "The r²SCAN+U gap changes by +1 meV when squeezed and by −4 meV when stretched, so dE/d ln V is −0.13 eV and dE/dP is 1.2 meV per GPa. The two sides differ, so that slope is rough.", "The least direct gap changes by −4 meV when squeezed and by −1 meV when stretched, so its dE/d ln V is 0.08 eV and its dE/dP is −0.8 meV per GPa. The two sides differ, so that slope is rough.", "The integral of the spin density's size, which is 0.28 μB per atom, changes by −0.06% when squeezed and by +0.05% when stretched, so d ln m/d ln V is 0.03.", "A slope of under 1 eV in the volume is within the method's error, so even its sign is unsure."]}, "run_times": {"this_property": ["r²SCAN+U relaxation in a fixed cell, 6 runs (28 atoms, 140 k-points, spin-polarised): from 47 s (1 step) to 1.8 min (6 steps) on 16 vCPUs (AMD EPYC), summing to 7.8 min.", "r²SCAN+U single point with band energies, 3 runs (28 atoms, 140 k-points, spin-polarised): from 31 s to 38 s (both of those: bands at 24 k-points) on 16 vCPUs (AMD EPYC), summing to 1.7 min.", "Together these used 2.6 vCPU-hours."]}}